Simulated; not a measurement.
{"formula": "Sc4SiC2S", "space_group": "P-6m2", "property": "electric field gradients and quadrupole couplings", "method": {"name": "r²SCAN", "program": "dft", "known_error": "In our tests on 74 crystals, 83 quadrupole couplings of various elements lay typically 10% from the measured ones, and within 25% four times in five, though small ones can be far off."}, "notes": ["The gradients are for atoms at rest. Vzz is the tensor's principal value of largest size. A coupling is the size of eQVzz/h, for the isotope's tabulated quadrupole moment Q (Stone, IAEA, INDC(NDS)-0833, 2021). A site's number counts its element's sites in the structure's order."], "caution": "Some of these results are doubtful; see the notes after them.", "values": {"sites": {"Sc1": {"Vzz_1e21_V_per_m2": -0.02}, "Sc2": {"Vzz_1e21_V_per_m2": 0.58, "asymmetry": 0.0, "Vzz_axis": "along c", "isotope": "45Sc", "quadrupole_coupling_size_MHz": 3.08, "highest_NQR_line_MHz": 0.661}, "Si": {"Vzz_1e21_V_per_m2": -11.1, "asymmetry": 0.0}, "C": {"Vzz_1e21_V_per_m2": 0.39, "asymmetry": 0.0}, "S": {"Vzz_1e21_V_per_m2": 2.62, "asymmetry": 0.0, "isotope": "33S", "quadrupole_coupling_size_MHz": 4.39, "highest_NQR_line_MHz": 2.2}}}, "structure": {"cell": {"a": 3.379, "c": 12.912}, "sites": [["Sc", "2g", 0, 0, 0.3626], ["Sc", "2h", "1/3", "2/3", 0.1723], ["Si", "1a", 0, 0, 0], ["C", "2i", "2/3", "1/3", 0.2667], ["S", "1d", "1/3", "2/3", 0.5]], "relaxed_in": "r²SCAN", "starting_structure": "a calculated one from the Open Quantum Materials Database"}, "ground_state": {"method": "r²SCAN", "program": "dft", "energy_above_hull_meV_per_atom": 71, "magnetic_order": "none"}, "notes_on_the_results": {"notes": ["At Si, C and S, a coarser mesh of k-points may change the gradient by up to a quarter, or by 0.04 × 10²¹ V/m² where it is small.", "At Sc1 the asymmetry comes out as 0.00, with Vzz along c, and 45Sc's coupling and highest NQR line as 0.087 and 0.019 MHz. Only Vzz is given as a value, and it shows only that the gradient is near zero, since in a metal so small a one may be mostly the k-mesh's noise."]}, "run_times": {"this_property": ["r²SCAN single point with electric field gradients (8 atoms, 4,032 k-points): 16 s on 16 vCPUs (Intel Xeon).", "r²SCAN single point with electric field gradients (8 atoms, 1,805 k-points): 20 s on 4 vCPUs (AMD EPYC).", "Together these used 5.6 vCPU-minutes."]}}